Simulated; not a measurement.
{"formula": "LuTa3O9", "space_group": "P2_1/m", "property": "relaxed structure and formation energy", "method": {"name": "r²SCAN", "program": "dft", "known_error": "On oxides and halides in our tests, it missed measured formation enthalpies by 0.07 eV per atom and volumes by 1% on average. Its competing phases and elements may have used any of our builds. Put on one zero, their energies agreed within 0.13 meV per atom in nine of ten, but about one magnetic run in fifty ended in another state."}, "notes": ["A learned potential took the relaxation's first steps, and DFT finished it. No distortion of lower symmetry was looked for, except any that an order of spins or orbitals brings, so the crystal may be unstable against one.", "The values with spin–orbit coupling rest on a further run, with no atom moved. All the others leave it out.", "The hull is built from a list of measured and predicted phases of these elements, in the same method. Most of those were relaxed by a learned potential and then loosely by DFT, which in a few left the potential's cell as it was.", "In our tests the cohesive energies of 22 transition metals missed by 0.4 eV per atom on average, and a compound carries its elements' errors in proportion.", "A label such as Ta1 counts that element's sites, in the structure's order.", "The formation energy is relative to hcp Lu (ferromagnetic in r²SCAN, unlike the real metal; the moments lower that metal by about 25 meV per Lu atom), bcc Ta and O₂ molecules.", "The relaxed crystal is itself among the listed phases, one from the Materials Project.", "In a wide-gap oxide of Ti, V, Nb, Ta, Mo or W, the gap in r²SCAN is typically 0 to 15% below the measured edge of absorption, by our tests."], "structure": {"cell": {"a": 5.192, "b": 7.406, "c": 8.219, "beta": 92.52}, "sites": [["Lu", "2e", 0.0325, 0.25, 0.4344], ["Ta", "2a", 0, 0, 0], ["Ta", "4f", 0.4715, 0.0079, 0.6968], ["O", "2e", 0.1049, 0.25, 0.9771], ["O", "2e", 0.3269, 0.25, 0.651], ["O", "2e", 0.4158, 0.25, 0.313], ["O", "4f", 0.1443, 0.5673, 0.7829], ["O", "4f", 0.2557, 0.5461, 0.4669], ["O", "4f", 0.3292, 0.5588, 0.1187]], "relaxed_in": "r²SCAN", "before_relaxation": {"source": "a calculated one from the Materials Project", "space_group": "P2_1/m", "cell": {"a": 5.167, "b": 7.394, "c": 8.219, "beta": 92.51}, "sites": [["Lu", "2e", 0.0322, 0.25, 0.4347], ["Ta", "2a", 0, 0, 0], ["Ta", "4f", 0.4709, 0.008, 0.6964], ["O", "2e", 0.1079, 0.25, 0.9759], ["O", "2e", 0.3227, 0.25, 0.6491], ["O", "2e", 0.4121, 0.25, 0.3137], ["O", "4f", 0.1419, 0.5689, 0.7819], ["O", "4f", 0.2541, 0.5477, 0.4669], ["O", "4f", 0.3312, 0.5601, 0.1179]]}}, "values": {"formation_energy_eV_per_atom": -3.286, "energy_above_hull_meV_per_atom": 5, "cohesive_energy_eV_per_atom": 7.42, "band_gap_eV": 3.94, "gap_is_direct": false, "least_direct_gap_eV": 4.06, "density_g_per_cm3": 9.07, "volume_Å3_per_atom": 12.14, "magnetic_order": "none", "formation_energy_with_spin_orbit_eV_per_atom": -3.281, "band_gap_with_spin_orbit_eV": 3.88, "least_direct_gap_with_spin_orbit_eV": 4.01, "dimensions_of_bonding": 3, "is_polar": false, "nearest_neighbours_Å": {"Ta–O": 1.84, "Lu–O": 2.26}, "neighbours": {"Lu": "8 O at 2.26 to 2.49 Å [1 more O at 3.31 Å]", "Ta1 and Ta2": "6 O at 1.84 to 2.19 Å [TaO₆ octahedron, uneven bonds, angles 78 to 103°]", "O1 and O6": "2 Ta at 1.84 to 1.98 Å (144 to 145° apart)", "O2, O3 and O4": "2 Ta at 1.95 to 2.03 Å (128 to 145° apart) and 1 Lu at 2.26 to 2.39 Å", "O5": "2 Ta at 2.02 and 2.19 Å and 2 Lu at 2.30 and 2.49 Å"}, "shortest_distances_of_other_pairs_Å": {"Ta–Ta": 3.26, "Lu–Ta": 3.38, "Lu–Lu": 3.88}, "lowest_mixture_of_other_formulas": [{"formula": "Ta2O5", "space_group": "C2/c", "share_of_atoms": 0.538, "formation_energy_eV_per_atom": -3.09, "structure_is_by_analogy": true}, {"formula": "LuTaO4", "space_group": "P2/c", "share_of_atoms": 0.462, "formation_energy_eV_per_atom": -3.525, "structure_is_from": "the Materials Project"}], "energy_above_that_mixture_meV_per_atom": 5}, "notes_on_the_results": {"notes": ["Through its 8 O, Lu shares edges with 2 Lu and 6 Ta, and corners with 4 Ta. Through its 6 O, Ta1 shares corners with 2 Lu and 6 Ta (Ta–O–Ta 128 to 145°). Through its 6 O, Ta2 shares edges with 3 Lu and 1 Ta, and corners with 1 Lu and 4 Ta (Ta–O–Ta 128 to 145°).", "Learned potentials relaxed some other structures of this formula and put them higher, and DFT didn't calculate them, so one may still be lower. The nearest are in space groups Pnma and C2/m, and are estimated to lie about 20 and 20 meV per atom higher.", "No moments survive from a start with parallel spins.", "The band gap is indirect, from Γ to the zone-boundary point k = (0, 0, 0.5). The least direct gap lies at Γ. Here k is in the reciprocal axes of the conventional cell."]}, "run_times": {"relaxation_and_ground_state": ["The learned potential PET-MAD, first guess at the structure, which DFT may not use (26 atoms): 10 s on 4 vCPUs (AMD EPYC).", "r²SCAN single point, 2 runs (26 atoms): 7 s (36 k-points, spin-polarised) and 10 s (126 k-points) on 16 vCPUs (AMD EPYC).", "r²SCAN single point (26 atoms, 24 k-points): 9 s on 4 vCPUs (AMD EPYC).", "r²SCAN relaxation (26 atoms, 36 k-points, 7 steps): 10 s on 16 vCPUs (AMD EPYC).", "r²SCAN single point with band energies, 2 runs (26 atoms, 36 k-points): 9 s (bands at 47 k-points) and 16 s (bands at 100 k-points) on 16 vCPUs (AMD EPYC).", "r²SCAN+SOC single point with band energies (26 atoms, 24 k-points, bands at 12 k-points): 20 s on 16 vCPUs (AMD EPYC).", "Together these used 20 vCPU-minutes."]}}